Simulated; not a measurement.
{"material": "amorphous As₈Ge₈Sb₅Se₇₉", "family": "infrared chalcogenide glasses", "design": {"base": "Se", "second": "Ge", "second_percent": 8, "third": "As", "third_percent": 8, "fourth": "Sb", "fourth_percent": 5}, "nominal_atomic_percent": {"As": 8.0, "Ge": 8.0, "Sb": 5.0, "Se": 79.0}, "method": "One cell of this glass, which learned potentials quenched from the melt and DFT then relaxed. One cell's values scatter about the glass's. The melts were cooled under a load, which was chosen to bring six trial glasses near their measured densities. So fast a quench leaves more disorder than a real glass has, and the composition may really crystallise or unmix. VASP then calculated the cells in r²SCAN+rVV10 at one k-point, without spin. A cell counts as relaxed if no force is over 0.15 eV/Å. A learned potential proposes how the ions follow a strain or a field, and directions in which it slides are pinned. That can leave one cell's modulus a fifth too high. The moduli are Voigt's averages, an upper bound. Neighbours are counted within 0.4 Å of the sum of their covalent radii but not across four-membered rings, and their means are over the atoms. The mean bond length averages each kind of bond's median. The formation energy is from the elements' crystals and molecules, whose runs had their own cutoff and k-meshes, with no correction. The electrons' responses are plain r²SCAN's. The spectrum is of independent electrons on a finer mesh, with the empty bands raised by HSE06's shift. Tauc's line is fitted where α is 100,000 to 400,000 per cm. The index is at 1550 nm, from that spectrum alone. The index leaves out the defects' absorption, below the Tauc gap or under 0.25 eV in r²SCAN. A nearly gapless cell's index can be a fifth from the others'.", "check_against_measurements": {"summary": "Against measurements on chalcogenide films and glasses, this method's mean error, and its root-mean-square error in a change, were: density 3% low and 4% (32 cases, and 1 with no value); Young's modulus 14% low and 20% (32 cases); index 7% high and 11% (18 cases); dielectric constant κ 4% high and 24% (8 cases, and 2 with no value); Tauc gap 22% low and 29% (27 cases). Over amorphous materials of all sorts, they were 1% high and 2% for 50 bond lengths, and 1% high and 13% for 53 coordination numbers. Between like materials the Tauc gap did no better than predicting no change. There were too few cases to judge dielectric constant κ. No formation energy or thermal conductivity was compared.", "properties": {"density": {"bar": "met", "least_change_taken_as_resolved": "10%"}, "Young's modulus": {"bar": "missed, with an error in a change of 20%, against a bar of 13% and 44% for predicting no change", "least_change_taken_as_resolved": "22%"}, "refractive index": {"bar": "missed, with an error in a change of 11%, against a bar of 3.5% and 22% for predicting no change", "least_change_taken_as_resolved": "13%"}, "mean bond length": {"bar": "missed, with an error in a change of 2.7% among films, against a bar of 2% and 22% for predicting no change", "least_change_taken_as_resolved": "4%"}, "mean coordination number": {"bar": "missed, with an error in a change of 13% (15% among films), against a bar of 10% and 69% for predicting no change", "least_change_taken_as_resolved": "17%"}}, "failed": {"Tauc gap, between like materials": "an error in a change of 29%, against a bar of 9% and 24% for predicting no change"}}, "atoms_in_the_cell": {"As": 9, "Ge": 8, "Sb": 5, "Se": 80}, "density_g_per_cm3": 4.35, "youngs_modulus_gpa": 13.863, "mean_coordination": 2.314, "mean_bond_length_angstrom": 2.42, "formation_energy_ev_per_atom": -0.034, "refractive_index": 2.696, "tauc_gap_ev": 1.579, "bulk_modulus_gpa": 11.007, "shear_modulus_gpa": 5.373, "hse06_gap_between_levels_at_gamma_ev": 0.516, "failures": ["It gave no response to a field. Its ε∞ was very uneven or far too large, as a level in the gap can make it, and is left out."], "structure_from_the_learned_potential": {"cubic_cell_side_angstrom": 14.532, "positions_angstrom": {"As": [[0.593, 2.615, 6.444], [3.905, 8.908, 0.89], [9.548, 8.271, 5.612], [1.277, 12.422, 9.448], [6.526, 4.543, 5.977], [2.872, 1.676, 13.889], [3.873, 10.256, 6.593], [2.569, 6.797, 8.695], [4.061, 12.775, 1.168]], "Ge": [[12.929, 7.036, 0.11], [14.184, 0.959, 9.694], [6.387, 12.376, 5.54], [10.748, 9.049, 12.678], [0.979, 0.265, 1.932], [11.581, 2.216, 10.813], [12.116, 0.389, 3.113], [8.757, 12.114, 10.062]], "Sb": [[3.983, 2.596, 8.287], [1.764, 9.447, 11.054], [9.769, 0.548, 8.081], [8.08, 0.778, 4.308], [13.436, 8.363, 6.105]], "Se": [[2.616, 12.059, 13.892], [7.605, 3.724, 12.308], [6.226, 12.481, 0.178], [12.599, 8.38, 11.266], [9.74, 3.568, 2.263], [2.505, 8.726, 5.318], [6.419, 14.417, 13.391], [11.263, 11.272, 13.418], [10.584, 2.778, 12.94], [8.395, 12.264, 2.77], [10.408, 6.278, 6.662], [8.417, 6.991, 3.89], [13.721, 3.186, 10.386], [7.722, 3.336, 3.457], [2.897, 12.229, 5.532], [14.095, 1.641, 3.211], [6.351, 6.797, 4.996], [4.059, 1.836, 5.828], [7.623, 1.37, 6.796], [11.253, 3.811, 4.06], [3.517, 6.917, 6.456], [12.295, 2.239, 14.419], [5.88, 10.078, 5.245], [9.044, 6.435, 9.983], [7.542, 7.307, 8.316], [0.843, 0.363, 14.078], [6.228, 4.813, 1.307], [4.298, 7.625, 10.285], [5.924, 2.607, 11.036], [10.6, 7.449, 14.438], [10.092, 2.922, 9.096], [12.224, 14.469, 10.622], [2.424, 3.202, 1.174], [14.006, 0.655, 7.345], [14.485, 11.337, 11.205], [3.007, 1.386, 2.547], [4.175, 4.145, 11.51], [5.408, 6.214, 14.018], [13.199, 4.091, 6.553], [3.316, 11.325, 10.132], [9.339, 10.341, 1.899], [0.992, 8.571, 8.636], [11.01, 1.619, 4.865], [1.68, 0.053, 10.517], [5.566, 2.694, 0.721], [0.754, 9.116, 1.832], [7.888, 11.167, 8.11], [11.037, 11.362, 9.977], [8.769, 12.215, 5.166], [13.43, 11.096, 7.26], [11.516, 0.157, 0.818], [5.704, 12.71, 7.817], [8.573, 9.075, 11.604], [11.516, 8.827, 4.351], [14.312, 8.989, 14.218], [0.755, 12.475, 2.366], [12.28, 6.072, 11.313], [3.356, 13.701, 7.302], [7.564, 1.417, 0.193], [4.66, 3.818, 4.646], [8.476, 14.454, 10.251], [3.838, 10.127, 13.331], [7.554, 5.987, 11.787], [5.269, 4.848, 8.069], [14.329, 5.815, 5.433], [11.193, 11.41, 7.585], [11.509, 10.891, 1.161], [4.374, 10.729, 2.375], [1.161, 6.821, 2.1], [6.077, 8.86, 9.245], [7.842, 11.254, 12.076], [13.626, 5.353, 13.109], [14.357, 12.421, 4.549], [5.682, 14.027, 4.008], [12.048, 12.747, 4.088], [11.872, 7.507, 8.008], [2.155, 3.075, 12.069], [6.196, 8.19, 0.437], [1.624, 3.665, 8.345], [13.447, 6.16, 2.269]]}}, "structure_relaxed_by_dft": {"cubic_cell_side_angstrom": 14.617, "positions_angstrom": {"As": [[0.505, 2.599, 6.676], [3.821, 9.035, 0.442], [9.566, 8.248, 5.679], [1.147, 12.488, 9.241], [6.548, 4.654, 6.101], [2.935, 1.749, 14.038], [4.133, 10.514, 6.69], [2.628, 6.626, 8.913], [4.104, 12.875, 0.959]], "Ge": [[13.193, 7.081, 0.135], [14.164, 0.873, 9.833], [6.589, 12.519, 5.362], [11.056, 9.218, 12.85], [1.042, 0.325, 1.927], [11.561, 2.109, 10.964], [12.28, 0.428, 3.122], [8.862, 12.133, 9.997]], "Sb": [[4.012, 2.548, 8.345], [1.612, 9.495, 11.093], [9.849, 0.637, 7.998], [8.262, 0.881, 4.213], [13.415, 8.161, 6.234]], "Se": [[2.724, 12.241, 13.663], [7.584, 3.66, 12.405], [6.338, 12.551, 0.138], [12.779, 8.422, 11.333], [9.777, 3.658, 2.183], [2.452, 8.971, 5.785], [6.716, 14.498, 13.489], [11.489, 11.498, 13.431], [10.591, 2.738, 13.074], [8.37, 12.274, 2.671], [10.296, 6.187, 6.69], [8.31, 7.145, 3.915], [13.715, 3.078, 10.582], [7.854, 3.465, 3.525], [2.956, 12.392, 5.648], [14.235, 1.717, 3.188], [6.265, 6.892, 5.078], [4.027, 1.878, 5.85], [7.727, 1.433, 6.736], [11.381, 3.881, 3.865], [3.431, 7.017, 6.639], [12.35, 2.326, 14.553], [5.873, 10.299, 4.983], [9.085, 6.411, 10.099], [7.563, 7.299, 8.449], [0.903, 0.412, 14.163], [6.324, 4.859, 1.261], [4.29, 7.619, 10.515], [5.974, 2.55, 11.088], [10.901, 7.712, 0.083], [10.085, 2.903, 9.249], [12.22, 14.439, 10.755], [2.471, 3.278, 1.237], [13.882, 0.658, 7.482], [14.449, 11.345, 11.153], [3.085, 1.421, 2.555], [4.144, 4.03, 11.436], [5.327, 6.084, 14.01], [13.221, 4.112, 6.916], [3.092, 11.209, 9.746], [9.63, 10.474, 1.912], [0.744, 8.087, 8.956], [11.173, 1.729, 4.832], [1.608, 14.561, 10.516], [5.646, 2.698, 0.867], [14.466, 9.421, 2.255], [7.789, 11.2, 8.094], [10.905, 10.895, 9.659], [8.978, 12.416, 5.043], [13.772, 10.861, 7.432], [11.671, 0.175, 0.823], [6.067, 12.796, 7.7], [8.893, 9.165, 11.716], [11.603, 8.686, 4.418], [0.024, 8.983, 14.564], [0.852, 12.613, 2.301], [12.246, 6.133, 11.467], [2.787, 13.807, 7.483], [7.65, 1.433, 0.351], [4.732, 3.843, 4.729], [8.627, 14.46, 10.171], [4.017, 10.381, 13.062], [7.588, 5.936, 11.87], [5.281, 4.821, 8.196], [14.151, 5.665, 5.453], [11.845, 12.015, 7.745], [11.687, 11.353, 1.138], [4.237, 10.768, 2.076], [0.716, 7.409, 3.039], [6.063, 8.792, 9.455], [8.035, 11.342, 12.062], [13.733, 5.417, 13.161], [0.02, 12.582, 4.499], [5.865, 14.197, 3.885], [12.292, 12.877, 4.131], [11.773, 7.346, 8.093], [2.173, 2.911, 12.077], [6.061, 8.19, 0.068], [1.627, 3.614, 8.522], [13.65, 5.941, 2.174]]}}, "run_times": ["melt and quench on a learned NEP in LAMMPS, and an anneal on PET-MAD-S 1.6, 6 runs (97 to 103 atoms): 1,270 to 1,398 s each on 4 vCPUs (AMD EPYC).", "r²SCAN+rVV10 relaxation in VASP, 6 runs (97 to 103 atoms): 1,250 to 2,064 s each on 16 vCPUs (AMD EPYC, Intel Xeon).", "r²SCAN response to a field in VASP, 4 runs (97 to 103 atoms): 1,626 to 3,257 s each on 16 vCPUs (AMD EPYC, Intel Xeon).", "r²SCAN+rVV10 force constants in VASP, 4 runs (97 to 103 atoms): 561 to 922 s each on 16 vCPUs (AMD EPYC, Intel Xeon).", "r²SCAN+rVV10 elastic constants in VASP, 6 runs (97 to 103 atoms): 805 to 1,512 s each on 16 vCPUs (AMD EPYC).", "HSE06 levels in VASP, 4 runs (97 to 103 atoms): 175 to 288 s each on 16 vCPUs (AMD EPYC, Intel Xeon).", "r²SCAN optical spectrum in VASP, 4 runs (97 to 103 atoms): 428 to 1,453 s each on 16 vCPUs (AMD EPYC, Intel Xeon)."]}